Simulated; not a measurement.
{"formula": "Ba10CuZn4W5O30", "space_group": "C2/m", "property": "magnetic ground state among collinear orders", "method": {"name": "r²SCAN", "program": "dft", "known_error": "On insulators without a U in our tests, it told rightly whether a magnet has a net moment or is an antiferromagnet in 124 of 135, missed measured ordered moments by 0.4 μB on average, and gave an order to 9 of 22 that really have none. Its competing phases and elements may have used any of our builds. Put on one zero, their energies agreed within 0.13 meV per atom in nine of ten, but about one magnetic run in fifty ended in another state."}, "notes": ["The moments are spins alone, and a site's is that within a sphere whose radius is about 0.4 of its atom's shortest bond.", "A label such as O7 counts that element's sites, in the structure's order.", "The values with spin–orbit coupling rest on a further run, with no atom moved and the spins started along c. All the others leave it out."], "caution": "Some of these results are doubtful; see the notes after them.", "structure": {"cell": {"a": 18.983, "b": 5.694, "c": 14.075, "beta": 118.15}, "sites": [["Ba", "4i", 0.0018, 0, 0.2501], ["Ba", "4i", 0.2001, 0, 0.051], ["Ba", "4i", 0.1996, 0, 0.5497], ["Ba", "4i", 0.4011, 0, 0.3501], ["Ba", "4i", 0.3988, 0, 0.8485], ["Cu", "2a", 0, 0, 0], ["Zn", "4i", 0.1987, 0, 0.7981], ["Zn", "4i", 0.3977, 0, 0.5972], ["W", "2c", 0, 0, 0.5], ["W", "4i", 0.202, 0, 0.3017], ["W", "4i", 0.401, 0, 0.0989], ["O", "4i", 0.0928, 0, 0.6406], ["O", "4i", 0.1108, 0, 0.1646], ["O", "4i", 0.2959, 0, 0.4424], ["O", "4i", 0.3074, 0, 0.959], ["O", "4i", 0.4943, 0, 0.2383], ["O", "8j", 0.0478, 0.2389, 0.4521], ["O", "8j", 0.0509, 0.2577, 0.9496], ["O", "8j", 0.1465, 0.2612, 0.8536], ["O", "8j", 0.1542, 0.2393, 0.3497], ["O", "8j", 0.2505, 0.2391, 0.254]], "relaxed_in": "r²SCAN", "starting_structure": "a calculated one from the Materials Project"}, "values": {"magnetic_order": "ferromagnetic", "kind_of_order_is_decided_in_this_method": false, "net_moment_μB_per_formula_unit": 1.0, "magnetisation_T": 0.017, "site_moments_μB": {"Cu": 0.7, "O7": 0.06}, "with_spin_orbit": {"sizes_of_spin_moments_μB": {"Cu": 0.7}, "net_spin_moment_μB_per_formula_unit": 1.0}, "without_it_on_the_same_k_points": {"sizes_of_spin_moments_μB": {"Cu": 0.7}, "net_spin_moment_μB_per_formula_unit": 1.0}, "list_of_orders": [{"order": "spins opposed in none of the Cu–Cu pairs at 5.69 Å, none at 9.91 Å and all at 13.05 Å", "energy_meV_per_magnetic_atom": 0.0}, {"order": "parallel spins", "energy_meV_per_magnetic_atom": 0}, {"order": "spins opposed in none of the Cu–Cu pairs at 5.69 Å, all at 9.91 Å and none at 13.05 Å", "energy_meV_per_magnetic_atom": 0.0}, {"order": "spins opposed in none of the Cu–Cu pairs at 5.69 Å, all at 9.91 Å and all at 13.05 Å", "energy_meV_per_magnetic_atom": 0.0}, {"order": "spins opposed in all of the Cu–Cu pairs at 5.69 Å, half at 9.91 Å and half at 13.05 Å", "energy_meV_per_magnetic_atom": 0.2}]}, "ground_state": {"method": "r²SCAN", "program": "dft", "energy_above_hull_meV_per_atom": 6}, "notes_on_the_results": {"notes": ["By their coarse meshes of k-points, the list's energies can be several meV off.", "The lowest orders that were compared lie within 1 meV per magnetic atom of each other, so in this method the crystal would order only below about 10 K, if at all, unless other pairs of spins couple more strongly.", "The magnetic order is undecided, since the lowest states are too close to rank with confidence. One of them has opposed spins and no net moment, and the values are for another.", "This is the lowest state found from six collinear starts. The list's distances and energies, per Cu, are from rougher runs with fewer k-points, on the structure relaxed from parallel spins. With the full k-points, and relaxed only where that promised a gain, the best other state lies within 0.1 meV per Cu of it. The list leaves out the state without moments, which lies at +491.", "Without a U, the gap in r²SCAN of a compound with moments on an open d shell can be several times too narrow."]}}